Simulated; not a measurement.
{"formula": "Rb2MoF6", "space_group": "P-3m1", "property": "magnetic ordering temperature, exchange couplings and magnons", "method": {"name": "r²SCAN+U (U = 2.7 eV on Mo) fit to collinear orders' energies, with a classical Monte Carlo", "program": "The DFT code and UppASD 6.0.2", "known_error": "On oxides and fluorides with a U it was mostly too low, and came within a quarter of the measured ordering temperature for 7 of 9 in our first test but only 1 of 11 in a second, where it gave 0.1 to 2 times the measured one, and it was far too high for a ferromagnetic iodide."}, "notes": ["These values belong to the calculated collinear order, which may well not be the real one, and another order would have others.", "The couplings are from the energies of collinear orders, with the relaxed crystal held. 12 runs were made, in cells of up to 36 atoms. The k-meshes have 16 to 36 points.", "The model leaves out anisotropy, which can hold a collinear order against a small gain.", "The Curie–Weiss temperature is much rougher than an ordering temperature, and can have the wrong sign where couplings compete.", "A coupling's neighbours are the number of such pairs that an atom of its first site has, on average.", "With the same couplings, quantum spins S would have mean-field and Curie–Weiss temperatures (S + 1)/S times as large as these classical ones.", "With a U the couplings and magnons may still be too strong. Classical spins order too low, which can hide that in the temperature.", "The remaining notes are on the crystal's structure and ground state.", "The gap in r²SCAN+U may be too narrow, but a U on Mo or W can also open a gap in a crystal that is really a metal.", "r²SCAN+U can choose the wrong magnetic order, or give one to a crystal that really has none."], "caution": "Some of these results are doubtful; see the notes after them.", "values": {"curie_temperature_K": null, "mean_field_temperature_K": null, "curie_weiss_temperature_K": -0.73, "model_keeps_the_order": false, "magnon_bandwidth_meV": null, "mean_spins_with_what_they_induce_μB": {"Mo": 2.0}, "chief_couplings": [{"pair": "Mo–Mo", "distance_Å": 4.81, "neighbours": 2, "J_meV": 0.0}, {"pair": "Mo–Mo", "distance_Å": 5.99, "neighbours": 6, "J_meV": -0.03}, {"pair": "Mo–Mo", "distance_Å": 7.68, "neighbours": 12, "J_meV": 0.0}]}, "structure": {"cell": {"a": 5.993, "c": 4.808}, "sites": [["Rb", "2d", "1/3", "2/3", 0.2972], ["Mo", "1a", 0, 0, 0], ["F", "6i", 0.1569, 0.8431, 0.7704]], "relaxed_in": "r²SCAN+U (U = 2.7 eV on Mo)", "starting_structure": "a calculated one, made by putting other elements into a structure from the Materials Project or the Crystallography Open Database and relaxing it with the learned potential PET-OMat"}, "ground_state": {"method": "r²SCAN+U", "program": "dft", "energy_above_hull_meV_per_atom": 0, "magnetic_order": "ferromagnetic", "kind_of_order_is_decided_in_this_method": false}, "notes_on_the_results": {"notes": ["They are fitted to E = −Σ J e·e over pairs of unit vectors, so a positive J favours parallel spins. There are 3 couplings, out to 7.7 Å, which take in those of longer bonds. The fit misses the energies by 0.00 meV per spin, where those energies span 0.13 meV per spin. One of the orders lies 0.13 meV per spin below the calculated order.", "All of one atom's couplings add up to: Mo −0.19 meV.", "Cooled in UppASD, the model ends in a spiral with a period of about 6.6 Å, 0.14 meV per spin below this order. In that state the Mo–Mo pairs at 4.81 Å that are parallel in this order have a mean cosine of −1.00, and the Mo–Mo pairs at 5.99 Å that are parallel in this order have a mean cosine of −0.50.", "In a classical Monte Carlo (UppASD) the cooled state orders at 0.17 K, against 0.37 K in mean field. Since that state isn't the collinear order that was calculated, neither of its temperatures is given as a value.", "The remaining notes are on the crystal's structure and ground state.", "The magnetic order is undecided, since the lowest states are too close to rank with confidence.", "The gap depends on the order: in r²SCAN+U and on the same k-points, another state, with opposed spins and no net moment, has a gap that is 0.14 eV wider."]}, "run_times": {"this_property": ["r²SCAN+U single point, 6 runs (18 atoms, 36 k-points, spin-polarised): 7 to 11 s each on 4 vCPUs (AMD EPYC), summing to 54 s.", "r²SCAN+U single point, 6 runs (36 atoms, spin-polarised): from 8 s (16 k-points) to 44 s (20 k-points) on 16 vCPUs, summing to 2.0 min.", "UppASD, classical Heisenberg Monte Carlo temperature scan with the model's ground state (1 spin and 10 couplings per cell, supercells of some thousands of spins): 22 s on 16 vCPUs (Intel Xeon).", "Together these used 42 vCPU-minutes."]}}